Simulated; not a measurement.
{"formula": "ScGeSbO6", "space_group": "P4_2nm", "property": "point defect", "of": {"defect": "Ge on Sb's site"}, "method": {"name": "DD-RSH-CAM supercell at one k-point, with the atoms held where r²SCAN left them after a search in PBEsol, and corrected for its size", "program": "VASP 6.6.1, with our DFT code for the band gap and the permittivities, and pydefect 0.10.1 for the correction"}, "notes": ["Charges from +1 to −1 were calculated, in a supercell of 90 atoms whose images lie 10.3 Å apart. There, at one mean-value k-point, away from Γ, VASP relaxed nine defect structures with PBEsol, and then, with r²SCAN, the best at each charge that the defect held. A relaxation stops, often at its first step in the second functional, once it is predicted to gain under 4 meV more in the first or 8 meV in the second, and that gain is counted. One that runs out of steps may have up to 50 meV left. The size correction (after Kumagai and Oba) uses a static permittivity of 12.4 to 14.9 by axis.", "VASP then ran DD-RSH-CAM on three of the defect's structures and on the perfect cell, with the atoms held. Those are the states that were stable in r²SCAN or might become so, and the hybrid hasn't tested any other charge. The valence-band top is the perfect cell's highest level, moved by r²SCAN's step from its k-point to the true top, and the gap of 5.1 eV is DD-RSH-CAM's by our DFT code. These values leave out spin–orbit coupling, which hardly changes the ground state's gap. DD-RSH-CAM's share of exact exchange falls from 100% at short range to 24% at long range, which is the inverse of the crystal's electronic permittivity, and is half way between at 0.3 Å.", "Only the nearest neighbours are listed, so longer bonds may be left out.", "In our tests on nine oxides of Zn, Cd or main-group metals, DD-RSH-CAM's gap was always wider than the measured one, by 0.7 eV on average. So this gap may be too wide, and levels may lie nearer one edge or both than is given.", "The remaining notes are on the crystal's structure and ground state.", "The gap in r²SCAN is typically 20 to 30% too narrow, by our tests."], "caution": "Some of these results are doubtful; see the notes after them.", "structure": {"cell": {"a": 4.631, "c": 9.16}, "sites": [["Sc", "2a", 0, 0, 0], ["Ge", "2a", 0, 0, 0.332], ["Sb", "2a", 0, 0, 0.6668], ["O", "4c", 0.184, 0.184, 0.4934], ["O", "4c", 0.1955, 0.1955, 0.1784], ["O", "4c", 0.2069, 0.2069, 0.8257]], "relaxed_in": "r²SCAN", "starting_structure": "a calculated one from the Alexandria database"}, "values": {"host_band_gap_eV": 5.11, "stable_charges": [0, -1], "further_charges_may_be_stable": true, "transition_levels": [{"charges": "0/-1", "above_valence_band_eV": 1.93, "below_conduction_band_eV": 3.17}]}, "ground_state": {"method": "r²SCAN", "program": "our DFT code", "energy_above_hull_meV_per_atom": 48, "magnetic_order": "none"}, "notes_on_the_results": {"notes": ["As the Fermi level rises through the gap, the defect's charge goes from 0 to −1. (0/−1) lies 1.93 eV above the valence-band top and 3.17 eV below the conduction-band bottom. No positive state was found to be stable in the gap (but no starting structure put a second hole into the first one's distortion).", "Counting from the valence-band top, the study from r²SCAN's energies, in HSE06's gap of 3.8 eV, has (0/−1) at 0.97 eV. That puts (0/−1) 2.82 eV below HSE06's conduction-band bottom. That study's energy at a charge of 0 isn't plain r²SCAN's, whose self-interaction tends to spread a carrier. The trapped hole's energy is taken from its orbital, as calculated in the same structure without that carrier.", "At a charge of −1, it has 6 O at 1.93 Å, where Sb had 6 O at 1.99 Å. At a charge of 0, with one unpaired electron and 82% of the atoms' spin on one O, it has 6 O at 1.87 to 2.00 Å, where Sb had 6 O at 1.99 Å.", "At a charge of 0, DD-RSH-CAM leaves a force of 1.1 eV/Å, net of any in the perfect cell, on an atom, so that state might gain up to some tenths of an eV by relaxing. With self-interaction taken out, the study in r²SCAN traps a hole 0.97 eV from the valence-band top, at a charge of 0. Methods can differ by half an eV or more on such a carrier, even on one structure.", "The remaining notes are on the crystal's structure and ground state.", "The crystal lies 48 meV per atom above another structure of this formula, one from our own calculations in space group P321."], "on_the_method": {"known_error": "This sort of defect wasn't checked systematically, but donors' levels deeper than 0.1 eV were 0.4 eV from measured ones on average, and anion vacancies' 0.2 eV."}}, "run_times": {"this_property": ["Our DFT code, r²SCAN DFPT permittivity and Born charges with their ground state (18 atoms, 64 k-points, further k-points of its own for the field's response): 14 s on 16 vCPUs (AMD EPYC).", "Our DFT code, RPA@r²SCAN dielectric matrix at one q-point with its ground state (18 atoms, 4 k-points, 820 empty bands, 150 eV screening cutoff): 9 s on 16 vCPUs (AMD EPYC).", "Our DFT code, DD-RSH-CAM single point (18 atoms, 75 k-points): 25 s on 16 vCPUs (AMD EPYC).", "Our DFT code, r²SCAN single point (18 atoms, 75 k-points): 6 s on 4 vCPUs (AMD EPYC).", "Our DFT code, HSE06 single point (18 atoms, 75 k-points): 30 s on 16 vCPUs (AMD EPYC).", "Our DFT code, r²SCAN single point with band energies (18 atoms, 128 k-points, bands at 4 k-points): 9 s on 4 vCPUs (AMD EPYC).", "Our DFT code, r²SCAN DFPT Γ-point phonons, permittivity and Born charges with their ground state (18 atoms, 64 k-points, further k-points of its own for the field's response): 41 s on 16 vCPUs (AMD EPYC).", "pydefect, finite-size charge corrections, 15 runs: 2 to 3 s each on 4 vCPUs, summing to 31 s.", "Its runs, timed or not, include those on the perfect crystal, and the semilocal search for the defect's structures."]}}